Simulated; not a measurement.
{"formula": "Sr8Sb5Br", "space_group": "I-4", "property": "Mössbauer parameters", "of": {"nucleus": "121Sb"}, "method": {"name": "r²SCAN+rVV10", "program": "dft", "known_error": "In our tests its isomer shifts missed 16 measured ones by 0.5 mm/s on average, and its quadrupole couplings missed 83 measured ones of various elements, three of them Sb's, by 10% in the median."}, "notes": ["The parameters are for atoms at rest. Velocities are for the γ ray of 37.13 keV. The coupling is eQVzz, for the ground level's tabulated quadrupole moment Q of −543 mb (Stone, IAEA, INDC(NDS)-0833, 2021). A site's number counts its element's sites in the structure's order.", "The isomer shift is against InSb, from the density at the nucleus by a straight line that is fitted to the measured shifts of 16 sites. In our tests that line put InSb itself at +0.47 mm/s, and not at zero. How well it ranks similar crystals hasn't been tested.", "Spin–orbit coupling is left out, which can move the gradients at and beside Sb. In our tests it moved some heavy elements' by next to nothing, and Bi's in Bi₂Se₃ by over half.", "Where the asymmetry is near 1, the signs and Vzz's axis say little.", "The remaining notes are on the crystal's structure and ground state.", "The gap in r²SCAN+rVV10 is typically 20 to 30% too narrow, by our tests.", "With spin–orbit coupling a gap in r²SCAN+rVV10 is usually too narrow, so it needn't be nearer the real one than the gap without."], "values": {"sites": {"Sb1": {"isomer_shift_mm_per_s": 1.45, "quadrupole_coupling_mm_per_s": -2.97, "Vzz_1e21_V_per_m2": 6.77, "asymmetry": 0, "Vzz_axis": "along c"}, "Sb2": {"isomer_shift_mm_per_s": 1.48, "quadrupole_coupling_mm_per_s": -2.87, "Vzz_1e21_V_per_m2": 6.54, "asymmetry": 0.85, "Vzz_axis": "at 88° to its shortest bond (to Sr)"}}, "mean_isomer_shift_mm_per_s": 1.48}, "structure": {"cell": {"a": 9.913, "c": 9.979}, "sites": [["Sr", "8g", 0.0715, 0.1727, 0.3003], ["Sr", "8g", 0.0758, 0.3158, 0.9323], ["Sb", "2a", 0, 0, 0], ["Sb", "8g", 0.1309, 0.2495, 0.6173], ["Br", "2c", 0, 0.5, 0.25]], "relaxed_in": "r²SCAN+rVV10", "starting_structure": "a calculated one from the Alexandria database"}, "ground_state": {"method": "r²SCAN+rVV10", "program": "dft", "energy_above_hull_meV_per_atom": 7, "magnetic_order": "none"}, "notes_on_the_results": {"notes": ["By Löwdin's projections, Sb1's valence shell holds 1.45 s and 4.03 p electrons, of which the p orbital along the axis of Vzz holds 1.31 electrons, and the two across it 1.36 each on average; Sb2's valence shell holds 1.46 s and 4.05 p electrons, of which the p orbital along the axis of Vzz holds 1.33 electrons, and the two across it 1.36 each on average. These counts move charge from anions to cations, so they compare only between sites with like neighbours, and to about 0.03 electron. In our tests an imbalance of under 0.2 electron followed the gradient poorly. In a few test crystals an s electron was worth about −19 mm/s of shift, and a p electron +1."]}, "run_times": {"this_property": ["r²SCAN+rVV10 single point with electric field gradients (14 atoms, 96 k-points): 12 s on 16 vCPUs (AMD EPYC).", "r²SCAN+rVV10 single point (14 atoms, 96 k-points): 30 s on 16 vCPUs (Intel Xeon).", "Together these used 11 vCPU-minutes."]}}